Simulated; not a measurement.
{"formula": "V4W5Mo2", "space_group": "C2/m", "property": "Bader charges", "method": {"name": "r²SCAN, with Bader's analysis of the density", "program": "our DFT code", "known_error": "In our tests on over 100 crystals, our DFT code's and VASP's mean charges of an element differed by 0.01 e in the median, and by about 0.3 e at most, in perchlorates, where our DFT code's match a calculation with all the electrons."}, "notes": ["Sites are numbered by element in the order of the structure's list, and are given only where an element's atoms differ by 0.05 e or more.", "A Bader charge is not an oxidation state: in a salt it's usually smaller, and in an alloy it also counts how the atoms share the space.", "Our own script averages the atoms' charges, and gives any maximum of the density on a bond between two like atoms of a non-metal or metalloid to those atoms.", "Electrons between the atoms, as in an electride, count as an atom's unless the density has a maximum there.", "The values leave out spin–orbit coupling."], "structure": {"cell": {"a": 27.793, "b": 4.359, "c": 2.707, "beta": 93.77}, "sites": [["V", "4i", 0.1815, 0, 0.457], ["V", "4i", 0.4558, 0, 0.6337], ["W", "2a", 0, 0, 0], ["W", "4i", 0.273, 0, 0.1837], ["W", "4i", 0.3642, 0, 0.9121], ["Mo", "4i", 0.0906, 0, 0.7268]], "relaxed_in": "r²SCAN", "starting_structure": "a calculated one from the Alexandria database"}, "values": {"mean_charges_e": {"V": 0.72, "W": -0.49, "Mo": -0.22}, "charges_of_unlike_sites_e": {"V1": 0.78, "V2": 0.66, "W1": -0.71, "W2": -0.39, "W3": -0.47}, "mean_basin_volumes_Å3": {"V": 10.7, "W": 17.7, "Mo": 16.1}}, "ground_state": {"method": "r²SCAN", "program": "our DFT code", "energy_above_hull_meV_per_atom": 10, "magnetic_order": "none"}, "run_times": {"this_property": ["Our DFT code, r²SCAN single point with Bader charges (11 atoms, 560 k-points): 25 s on 16 vCPUs (AMD EPYC)."]}}